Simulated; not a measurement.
{"formula": "CuMg2GaSe4", "space_group": "I-42m", "property": "dielectric response", "method": {"name": "r²SCAN perturbation theory, at 0 K", "program": "dft"}, "notes": ["In our tests on crystals that have gaps under 1.5 eV and no Pb or Bi, the electronic permittivity was up to 40% off.", "Our six compounds of Cu had electronic permittivities 15 to 38% too high.", "The indices and the reflectance, at normal incidence, hold well below the gap and above the vibrations, and the polarisability is by Clausius and Mossotti's relation. A single permittivity is a mean over directions, and the single index and the reflectance follow from the mean electronic permittivity. The principal indices are listed lowest first, and the birefringence is their spread.", "Tensors have x along a and y in the plane of a and b, and a Born tensor is that of the atom at its site's listed position, with a row for each direction of the field.", "The listed frequencies are harmonic, at Γ and transverse, with each degenerate set given once. Stability away from Γ wasn't calculated.", "The static permittivity is for a cell that keeps its shape, so it leaves out any part from a piezoelectric strain.", "The remaining notes are on the crystal's structure and ground state.", "r²SCAN puts Cu's and Ag's filled d levels too high, so such a compound's gap is typically 0.6 to 1.1 eV too narrow, and can close."], "caution": "Some of these results are doubtful; see the notes after them.", "structure": {"cell": {"a": 5.779, "c": 11.509}, "sites": [["Cu", "2a", 0, 0, 0], ["Mg", "4d", 0, 0.5, 0.25], ["Ga", "2b", 0, 0, 0.5], ["Se", "8i", 0.2481, 0.2481, 0.3837]], "relaxed_in": "r²SCAN", "starting_structure": "a calculated one, made by putting other elements into a structure from the Materials Project or the Crystallography Open Database and relaxing it with the learned potential PET-OMat"}, "values": {"static_permittivity": 8.53, "electronic_permittivity": 6.14, "ionic_permittivity": 2.39, "refractive_index": 2.48, "principal_refractive_indices": [2.405, 2.513, 2.513], "birefringence": 0.108, "reflectance_below_the_gap": 0.18, "electronic_polarisability_Å3_per_formula_unit": 29.0, "static_permittivity_tensor": [[8.59, 0, 0], [0, 8.59, 0], [0, 0, 8.39]], "electronic_permittivity_tensor": [[6.31, 0, 0], [0, 6.31, 0], [0, 0, 5.78]], "born_charges_e": [{"site": "Cu", "mean": 0.9, "tensor": [[0.99, 0, 0], [0, 0.99, 0], [0, 0, 0.73]]}, {"site": "Mg", "mean": 1.94, "tensor": [[1.77, 0.22, 0], [-0.22, 1.77, 0], [0, 0, 2.27]]}, {"site": "Ga", "mean": 2.59, "tensor": [[2.76, 0, 0], [0, 2.76, 0], [0, 0, 2.26]]}, {"site": "Se", "mean": -1.84, "tensor": [[-1.82, -0.15, 0.41], [-0.15, -1.82, 0.41], [0.21, 0.21, -1.88]]}], "infrared_active_frequencies_cm-1": [68, 76, 105, 157, 160, 232, 232, 282, 288, 304], "permittivity_that_each_adds": [0.0, 0.02, 0.01, 0.17, 0.14, 0.26, 0.58, 0.72, 0.04, 0.44], "other_optical_frequencies_cm-1": [103, 166, 167, 193, 289], "highest_polar_longitudinal_frequency_cm-1": 342}, "ground_state": {"method": "r²SCAN", "program": "dft", "energy_above_hull_meV_per_atom": 30, "magnetic_order": "none"}, "notes_on_the_results": {"notes": ["The k-mesh may be coarse for the vibrations. It wasn't refined further, since a small error in their forces would change the static permittivity by under 4%.", "The least direct gap is only 1.43 eV in r²SCAN, whose gaps are usually too narrow, so the electronic permittivity and the figures that follow from it may be too large. In our tests r²SCAN's ε∞ was 7% above measurement in GaAs, but 29% in Cu₂O, whose band edge has d states.", "Of the 2.39 that the ions add to the mean permittivity, 0.72 comes from the vibration at 282 cm⁻¹ (kinetic energy 74% Mg and 25% Se), 0.58 from that at 232 cm⁻¹ (57% Ga and 43% Se) and 0.44 from that at 304 cm⁻¹ (89% Mg). The lowest vibration that adds 0.1 or more is at 157 cm⁻¹ (49% Se and 46% Cu), and adds 0.17. The polar vibrations' mean frequency, weighted by what each adds and taken over inverse squares, is 236 cm⁻¹. That leaves out those under 157 cm⁻¹, which together add only 0.03.", "The lowest optical vibration's kinetic energy is 51% Se, 34% Cu and 13% Mg, and the highest one's 89% Mg."], "on_the_method": {"known_error": "In our tests against measurements, in r²SCAN, electronic permittivities over 5, in transition metals' compounds, were typically 16% too high (12 crystals), and static ones under 20 in those compounds were 13% off (10, mostly measured at room temperature)."}}, "run_times": {"this_property": ["r²SCAN DFPT Γ-point phonons, permittivity and Born charges with their ground state (8 atoms, 147 k-points, further k-points of its own for the field's response): 2.2 min on 4 vCPUs (Intel Xeon 6975P-C)."]}}